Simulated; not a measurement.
{"formula": "CdSnSbP", "space_group": "Cc", "property": "point defect", "of": {"defect": "interstitial H"}, "method": {"name": "HSE06 supercell at one k-point, with the atoms held where r²SCAN+rVV10 left them after a search in PBEsol, and corrected for its size", "program": "VASP 6.6.1, with our DFT code for the band gap and the permittivities, and pydefect 0.10.1 for the correction", "known_error": "Hydrogen's levels were 0.09 eV from measured ones on average in eight semiconductors."}, "notes": ["Charges from +1 to −1 were calculated, in a supercell of 48 atoms whose images lie 11.5 Å apart. There, at one mean-value k-point, away from Γ, VASP relaxed eleven defect structures with PBEsol, and then, with r²SCAN+rVV10, the best at each charge that the defect held. A relaxation stops, often at its first step in the second functional, once it is predicted to gain under 4 meV more in the first or 8 meV in the second, and that gain is counted. One that runs out of steps may have up to 50 meV left. The size correction (after Kumagai and Oba) uses a static permittivity of 13.7 to 14.7 by axis, from our DFT code's perturbation theory with r²SCAN. That functional gives this crystal a direct gap of only 0.31 eV, so the permittivity is a rough one, from a coarse k-mesh that avoids the points of high symmetry.", "A shallow level's depth isn't the hybrid's own, since the model takes its mass and permittivity from the study in r²SCAN."], "caution": "Some of these results are doubtful; see the notes after them.", "structure": {"cell": {"a": 8.801, "b": 8.81, "c": 7.432, "beta": 125.24}, "sites": [["Cd", "4a", 0, 0.1485, 0], ["Sn", "4a", 0.0355, 0.3877, 0.5012], ["Sb", "4a", 0.1457, 0.121, 0.7504], ["P", "4a", 0.1446, 0.3806, 0.251]], "relaxed_in": "r²SCAN+rVV10", "starting_structure": "a calculated one from the Open Quantum Materials Database"}, "values": {"host_band_gap_eV": 0.59, "stable_charges": [1, 0], "transition_levels": [{"charges": "+1/0", "above_valence_band_eV": 0.59, "below_conduction_band_eV": 0.0, "kind": "shallow donor"}]}, "ground_state": {"method": "r²SCAN+rVV10", "program": "our DFT code", "energy_above_hull_meV_per_atom": 20, "magnetic_order": "none"}, "notes_on_the_results": {"notes": ["VASP then ran HSE06 on three of the defect's structures and on the perfect cell, with the atoms held. Those are the states that were stable in r²SCAN or might become so, and the hybrid hasn't tested any other charge. The valence-band top is the perfect cell's highest level, moved by r²SCAN's step from its k-point to the true top, and the gap of 0.6 eV is HSE06's by our DFT code. These values leave out spin–orbit coupling, which narrows the ground state's gap by 0.07 eV.", "As the Fermi level rises through the gap, the defect's charge goes from +1 to 0. (+1/0) is shallow: no deeper state of its electron was found, and a hydrogen-like model with a calculated band mass of 0.066 free-electron masses binds it by under 0.01 eV. No negative state was found to be stable in the gap (though the crossing (+1/−1) lies only 0.31 eV inside the conduction band).", "Counting from the valence-band top, the study from r²SCAN+rVV10's energies, in the same gap, has (+1/0) shallow, under 0.01 eV from the conduction-band bottom by a hydrogen-like model.", "At a charge of +1, it has 1 P at 1.43 Å, and one Cd atom has moved 0.8 Å away from it.", "Only its likeliest places were calculated, so a lower one may have been missed. With so narrow a gap in r²SCAN the bands are far from parabolic, so the band mass is rough, and so is a shallow level's depth. Only the nearest neighbours are listed, so longer bonds may be left out.", "The remaining notes are on the crystal's structure and ground state.", "In r²SCAN+rVV10, a gap as narrow as this crystal's is often half the real one, or less."]}, "run_times": {"this_property": ["Our DFT code, r²SCAN single point, 2 runs (8 atoms): 9 s (36 k-points) and 16 s (180 k-points) on 4 vCPUs (Intel Xeon 6975P-C).", "Our DFT code, r²SCAN single point with band energies, 5 runs (8 atoms): from 8 s (100 k-points, bands at 1 k-point) to 52 s (100 k-points, bands at 177 k-points) on 4 vCPUs, summing to 1.8 min.", "Our DFT code, HSE06 single point with band energies (8 atoms, 75 k-points, bands at 4 k-points): 2.3 min on 16 vCPUs (AMD EPYC).", "Our DFT code, r²SCAN DFPT permittivity and Born charges with their ground state (8 atoms, 32 k-points): 2.9 min on 4 vCPUs (AMD EPYC 9R45).", "Our DFT code, r²SCAN DFPT Γ-point phonons with their ground state (8 atoms, 32 k-points): 21 min on 4 vCPUs (AMD EPYC 9R45).", "pydefect, finite-size charge corrections, 18 runs: 2 to 4 s each on 4 vCPUs, summing to 48 s.", "Its runs, timed or not, include those on the perfect crystal, and the semilocal search for the defect's structures."]}}